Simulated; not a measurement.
{"formula": "LaAgMgTe3", "space_group": "P2_1/m", "property": "infrared spectrum", "method": {"name": "r²SCAN+rVV10, from the harmonic vibrations at Γ and the Born charges, with the response to a field in r²SCAN", "program": "dft", "known_error": "In our tests of r²SCAN on 200 measured infrared and Raman lines of 41 crystals, half of the frequencies were within 1.6% and nine in ten within 7%, soft ones worst, but no intensity was compared with a measurement."}, "notes": ["By symmetry, the optical modes are 12Ag + 6Bg, seen in Raman spectra alone; and 5Au + 10Bu, seen in infrared spectra alone.", "Only a few kinds of bond are examined in naming a mode's motion, so it may also stretch others.", "The lines are at their harmonic, transverse frequencies. Stability away from Γ wasn't calculated. Intensities are areas, averaged over directions and for a mole of the formula as it's written. A relative one has the largest as 100, and is null where symmetry forbids the line. Brackets give the direction of the field that is absorbed. Only the main shares of the kinetic energy are given.", "The values leave out spin–orbit coupling.", "The remaining notes are on the crystal's structure and ground state.", "r²SCAN+rVV10 puts Cu's and Ag's filled d levels too high, so such a compound's gap is typically 0.6 to 1.1 eV too narrow, and can close.", "With spin–orbit coupling a gap in r²SCAN+rVV10 is usually too narrow, so it needn't be nearer the real one than the gap without."], "structure": {"cell": {"a": 8.471, "b": 4.33, "c": 9.652, "beta": 103.38}, "sites": [["Ag", "2e", 0.0807, 0.25, 0.0793], ["La", "2e", 0.1935, 0.25, 0.749], ["Mg", "2e", 0.6661, 0.25, 0.6583], ["Te", "2e", 0.0952, 0.25, 0.3721], ["Te", "2e", 0.5727, 0.25, 0.3503], ["Te", "2e", 0.726, 0.25, 0.9812]], "relaxed_in": "r²SCAN+rVV10", "starting_structure": "a calculated one from the Alexandria database"}, "values": {"infrared_active_lines": 15, "strongest_line_cm-1": 162, "its_intensity_km_per_mol": 466, "total_intensity_km_per_mol": 1797, "highest_polar_longitudinal_frequency_cm-1": 228, "lines": [{"frequency_cm-1": 30, "symmetry": "Bu (⊥ b)", "relative_intensity": 0, "raman_active": false, "kinetic_energy": "Te 50%, Ag 37%"}, {"frequency_cm-1": 46, "symmetry": "Au (∥ b)", "relative_intensity": 0, "raman_active": false, "kinetic_energy": "Ag 50%, Te 43%"}, {"frequency_cm-1": 47, "symmetry": "Ag", "relative_intensity": null, "raman_active": true, "kinetic_energy": "Te 49%, La 44%"}, {"frequency_cm-1": 52, "symmetry": "Bg", "relative_intensity": null, "raman_active": true, "kinetic_energy": "Te 51%, La 42%"}, {"frequency_cm-1": 55, "symmetry": "Ag", "relative_intensity": null, "raman_active": true, "kinetic_energy": "Te 47%, Ag 25%, La 24%"}, {"frequency_cm-1": 67, "symmetry": "Bu (⊥ b)", "relative_intensity": 2, "raman_active": false, "kinetic_energy": "Te 56%, Ag 34%"}, {"frequency_cm-1": 69, "symmetry": "Ag", "relative_intensity": null, "raman_active": true, "kinetic_energy": "Te 82%"}, {"frequency_cm-1": 78, "symmetry": "Ag", "relative_intensity": null, "raman_active": true, "kinetic_energy": "Te 50%, Ag 37%"}, {"frequency_cm-1": 78, "symmetry": "Bg", "relative_intensity": null, "raman_active": true, "kinetic_energy": "Te 79%, Ag 16%"}, {"frequency_cm-1": 83, "symmetry": "Bu (⊥ b)", "relative_intensity": 2, "raman_active": false, "kinetic_energy": "Te 55%, La 33%"}, {"frequency_cm-1": 88, "symmetry": "Au (∥ b)", "relative_intensity": 7, "raman_active": false, "kinetic_energy": "Te 95%"}, {"frequency_cm-1": 89, "symmetry": "Bg", "relative_intensity": null, "raman_active": true, "kinetic_energy": "Te 94%"}, {"frequency_cm-1": 95, "symmetry": "Au (∥ b)", "relative_intensity": 0, "raman_active": false, "kinetic_energy": "Te 55%, Ag 29%", "motion": "stretches Ag–Te"}, {"frequency_cm-1": 97, "symmetry": "Ag", "relative_intensity": null, "raman_active": true, "kinetic_energy": "Ag 71%, Te 23%"}, {"frequency_cm-1": 103, "symmetry": "Au (∥ b)", "relative_intensity": 37, "raman_active": false, "kinetic_energy": "La 56%, Te 33%"}, {"frequency_cm-1": 107, "symmetry": "Bu (⊥ b)", "relative_intensity": 22, "raman_active": false, "kinetic_energy": "Te 74%"}, {"frequency_cm-1": 109, "symmetry": "Bg", "relative_intensity": null, "raman_active": true, "kinetic_energy": "La 49%, Te 29%"}, {"frequency_cm-1": 114, "symmetry": "Ag", "relative_intensity": null, "raman_active": true, "kinetic_energy": "Te 70%, La 19%", "motion": "stretches Ag–Te"}, {"frequency_cm-1": 115, "symmetry": "Bu (⊥ b)", "relative_intensity": 18, "raman_active": false, "kinetic_energy": "Te 59%, Ag 35%", "motion": "stretches Ag–Te"}, {"frequency_cm-1": 118, "symmetry": "Ag", "relative_intensity": null, "raman_active": true, "kinetic_energy": "Te 76%, La 23%"}, {"frequency_cm-1": 120, "symmetry": "Ag", "relative_intensity": null, "raman_active": true, "kinetic_energy": "Te 69%, La 20%"}, {"frequency_cm-1": 120, "symmetry": "Bu (⊥ b)", "relative_intensity": 44, "raman_active": false, "kinetic_energy": "Te 51%, La 46%"}, {"frequency_cm-1": 130, "symmetry": "Bu (⊥ b)", "relative_intensity": 36, "raman_active": false, "kinetic_energy": "Te 69%, La 26%"}, {"frequency_cm-1": 137, "symmetry": "Bu (⊥ b)", "relative_intensity": 5, "raman_active": false, "kinetic_energy": "Te 55%, Ag 35%", "motion": "stretches Ag–Te"}, {"frequency_cm-1": 138, "symmetry": "Bg", "relative_intensity": null, "raman_active": true, "kinetic_energy": "Ag 72%, Te 25%", "motion": "stretches Ag–Te"}, {"frequency_cm-1": 140, "symmetry": "Ag", "relative_intensity": null, "raman_active": true, "kinetic_energy": "Te 74%, La 22%"}, {"frequency_cm-1": 144, "symmetry": "Ag", "relative_intensity": null, "raman_active": true, "kinetic_energy": "Te 46%, Ag 37%, La 15%", "motion": "stretches Ag–Te"}, {"frequency_cm-1": 162, "symmetry": "Au (∥ b)", "relative_intensity": 100, "raman_active": false, "kinetic_energy": "Mg 83%, Te 15%", "motion": "stretches Mg–Te"}, {"frequency_cm-1": 164, "symmetry": "Bg", "relative_intensity": null, "raman_active": true, "kinetic_energy": "Mg 76%, Te 22%", "motion": "stretches Mg–Te"}, {"frequency_cm-1": 183, "symmetry": "Ag", "relative_intensity": null, "raman_active": true, "kinetic_energy": "Mg 86%", "motion": "stretches Mg–Te"}, {"frequency_cm-1": 184, "symmetry": "Bu (⊥ b)", "relative_intensity": 58, "raman_active": false, "kinetic_energy": "Mg 87%", "motion": "stretches Mg–Te"}, {"frequency_cm-1": 204, "symmetry": "Bu (⊥ b)", "relative_intensity": 53, "raman_active": false, "kinetic_energy": "Mg 90%", "motion": "stretches Mg–Te"}, {"frequency_cm-1": 207, "symmetry": "Ag", "relative_intensity": null, "raman_active": true, "kinetic_energy": "Mg 93%", "motion": "stretches Mg–Te"}]}, "ground_state": {"method": "r²SCAN+rVV10", "program": "dft", "energy_above_hull_meV_per_atom": 30, "magnetic_order": "none"}, "notes_on_the_results": {"notes": ["The Born charges, as means over directions and each element's atoms, are 0.81 for Ag, 4.27 for La, 2.74 for Mg and −2.60 for Te. A line's dipole needn't follow from the mean Born charges, since their principal values run from 3.45 to 5.07 for La and from −3.27 to −1.74 for Te."]}, "run_times": {"this_property": ["r²SCAN+rVV10 finite-difference Γ-point phonons with their ground state (12 atoms, 72 k-points): 2.6 min on 16 vCPUs (Intel Xeon).", "r²SCAN DFPT permittivity and Born charges with their ground state (12 atoms, 72 k-points, further k-points of its own for the field's response): 2.1 min on 16 vCPUs (Intel Xeon).", "Together these used 74 vCPU-minutes."]}}